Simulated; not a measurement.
{"formula": "Na2UO4", "space_group": "Pbca", "property": "refractive index and optical absorption", "method": {"name": "r²SCAN by independent particles, moved to HSE06's gap, without excitons, local fields, phonons or spin–orbit coupling", "program": "dft", "known_error": "In our tests on 54 crystals with direct gaps over 1.2 eV, it missed the refractive index measured below the gap by 3% on average, while Abbe numbers were about a quarter too high, and absorption near the edge was often only half the measured."}, "notes": ["The onsets share the error of HSE06's gap. In our three tests on gaps that end in an empty f level, HSE06 without spin–orbit coupling lay 0 to 1.1 eV above the measured optical gap.", "Coordinates of k are in the reciprocal axes of the conventional cell.", "The remaining notes are on the crystal's structure and ground state.", "A real form can lie above another if it is made at high pressure or temperature. DFT can also misrank two forms, as r²SCAN puts rutile above anatase, and hcp Co above bcc.", "Where empty 5f levels set the gap, that in r²SCAN can be far narrower than a hybrid functional's, and we haven't tested it against measurement.", "With spin–orbit coupling a gap in r²SCAN is usually too narrow, so it needn't be nearer the real one than the gap without."], "caution": "Some of these results are doubtful; see the notes after them.", "values": {"refractive_index_at_long_wavelengths": 1.88, "electronic_permittivity": 3.55, "refractive_index_at_589_nm": 1.93, "refractive_index_at_589_nm_by_polarisation": {"along a": 1.94, "along b": 1.93, "along c": 1.92}, "birefringence_at_long_wavelengths": 0.01, "birefringence_at_589_nm": 0.024, "abbe_number": 26, "onset_of_direct_absorption_at_1_per_μm_eV": 4.48, "onset_above_band_gap_eV": 0.43, "onset_of_direct_absorption_at_10_per_μm_eV": 4.65, "direct_absorption_at_589_nm_per_μm": 0, "efficiency_of_an_ideal_solar_cell_0.5_μm_thick_by_direct_absorption_percent": 0.0}, "structure": {"cell": {"a": 5.772, "b": 5.962, "c": 11.674}, "sites": [["Na", "8c", 0.0042, 0.0585, 0.3349], ["U", "4a", 0, 0, 0], ["O", "8c", 0.1141, 0.5401, 0.653], ["O", "8c", 0.2017, 0.7076, 0.9507]], "relaxed_in": "r²SCAN", "starting_structure": "a calculated one from the Materials Project"}, "ground_state": {"method": "r²SCAN", "program": "dft", "energy_above_hull_meV_per_atom": 18, "magnetic_order": "none"}, "notes_on_the_results": {"notes": ["Every transition is moved up by 1.73 eV, which makes the least direct gap 4.08 eV, as in HSE06. The band gap in HSE06 is 4.04 eV, and without phonons nothing is absorbed between the two.", "The transition across r²SCAN's least direct gap, at a point near k = (0, 0.18, 0), is forbidden or nearly so: its Kane energy 2|p|²/m is under 0.01 eV. No transition at that point up to 3.0 eV higher has a mean Kane energy of 1 eV.", "Direct absorption that is under 1 per μm, but can still matter in a thick piece, begins at the least direct gap of 4.08 eV.", "Some polarisation reaches 1 per μm at 4.32 eV, and at 4.69 eV all of them do, a spread of 0.38 eV. By axis, it is first reached at 4.44 eV along a, 4.32 eV along b and 4.69 eV along c. In between, the strongest absorption falls back to 0.86 per μm, at 4.43 eV.", "Up to 11 eV, the mean ε₂, smoothed by 0.1 eV, has 6 peaks, of which the lowest in energy and the most prominent are 3.1 at 5.1 eV, 3.2 at 7.5 eV, 3.2 at 8.4 eV and 4.2 at 10.1 eV.", "With an empty 5f shell, the real absorption can begin far under HSE06's gap. UO₃'s begins about 1 eV under it (Wei et al., Chem. Sci. 16, 6744, 2025), and uranyl salts absorb from 2.5 eV (Skrodzki et al., Sci. Rep. 8, 11629, 2018), though our HSE06 gives UO₂F₂ a gap of 5.0 eV. If p, d or f levels of uranium form a band edge, spin–orbit coupling mixes them, which can brighten a weak or forbidden transition, though not one that parity forbids, and can shrink the spread between polarisations. r²SCAN misplaces the f levels of uranium, so the transitions from or to them are unreliable.", "Spin–orbit coupling, which is left out, narrows the least direct gap by 0.60 eV, and may move the onsets by as much.", "The remaining notes are on the crystal's structure and ground state.", "The crystal lies 18 meV per atom above another structure of this formula, one from the Materials Project in space group Pbam."]}, "run_times": {"this_property": ["HSE06 single point with band energies (28 atoms, 24 k-points, bands at 6 k-points): 4.4 min on 16 vCPUs (AMD EPYC).", "r²SCAN single point with independent-particle optics (28 atoms, 48 k-points, 24-point k-mesh for the optics, 246 bands, k·p interpolation between the k-points): 3.0 min on 4 vCPUs (AMD EPYC).", "r²SCAN single point with independent-particle optics (28 atoms, 48 k-points, 1 k-point for the optics, 89 empty bands): 44 s on 4 vCPUs (AMD EPYC).", "Together these used 86 vCPU-minutes."]}}